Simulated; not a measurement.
{"formula": "Y5Ru2In", "space_group": "I4/mcm", "property": "electric field gradients and quadrupole couplings", "method": {"name": "r²SCAN", "program": "dft", "known_error": "In our tests on 74 crystals, none a known magnet or with a U, 83 quadrupole couplings lay typically 10% from the measured ones, but small ones can be far off, and in four salts with nearly degenerate d orbitals Fe's Mössbauer splittings were mostly 1.6 to 3 times too large."}, "notes": ["The gradients are for atoms at rest. Vzz is the tensor's principal value of largest size. A coupling is the size of eQVzz/h, for the isotope's tabulated quadrupole moment Q (Stone, IAEA, INDC(NDS)-0833, 2021). A site's number counts its element's sites in the structure's order.", "Spin–orbit coupling is left out, which can move the gradients at and beside In. In our tests it moved some heavy elements' by next to nothing, and Bi's in Bi₂Se₃ by over half.", "The gradients are those of the magnetic state, whose order, uneven filling of the orbitals or slight distortion can give a site a gradient or an asymmetry that the structure's symmetry forbids. Where it makes a site's atoms differ, the largest is given. An NQR line leaves out the hyperfine field of that order, which would split it."], "caution": "Some of these results are doubtful; see the notes after them.", "structure": {"cell": {"a": 7.704, "c": 13.772}, "sites": [["Y", "4c", 0, 0, 0], ["Y", "16l", 0.1615, 0.6615, 0.1321], ["Ru", "8h", 0.3604, 0.8604, 0], ["In", "4a", 0, 0, 0.25]], "relaxed_in": "r²SCAN", "starting_structure": "a calculated one from the Alexandria database"}, "values": {"sites": {"Y1": {"Vzz_1e21_V_per_m2": 6.2, "asymmetry": 0.0}, "Y2": {"Vzz_1e21_V_per_m2": 1.58, "asymmetry": 0.49}, "Ru": {"Vzz_1e21_V_per_m2": -6.22, "asymmetry": 0.13, "isotope": "101Ru", "quadrupole_coupling_size_MHz": 69.2, "highest_NQR_line_MHz": 20.7}, "In": {"Vzz_1e21_V_per_m2": -0.83, "asymmetry": 0.0, "Vzz_axis": "along c (towards a neighbouring Y)", "isotope": "115In", "quadrupole_coupling_size_MHz": 15.4, "highest_NQR_line_MHz": 2.57}}}, "ground_state": {"method": "r²SCAN", "program": "dft", "energy_above_hull_meV_per_atom": 2, "magnetic_order": "ferromagnetic", "kind_of_order_is_decided_in_this_method": false}, "notes_on_the_results": {"notes": ["At In, a coarser mesh of k-points changes the gradient by 7%.", "By Löwdin's projections, In's p orbital along the axis of Vzz holds 0.94 electrons, and the two across it 0.95 each on average. These counts move charge from anions to cations, so they compare only between sites with like neighbours, and to about 0.03 electron. In our tests an imbalance of under 0.2 electron followed the gradient poorly.", "At Y1, Y2 and Ru, a coarser mesh of k-points may change the gradient by up to a quarter, or by 0.04 × 10²¹ V/m² where it is small.", "The remaining notes are on the crystal's structure and ground state.", "DFT often gives a metal weak moments that the real one lacks, so this one's may not be real."]}, "run_times": {"this_property": ["r²SCAN single point with electric field gradients, 2 runs (16 atoms, spin-polarised): 63 s (245 k-points) and 89 s (600 k-points) on 16 vCPUs (AMD EPYC).", "r²SCAN single point (16 atoms, 245 k-points, spin-polarised): 53 s on 16 vCPUs (AMD EPYC).", "Together these used 55 vCPU-minutes."]}}